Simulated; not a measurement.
{"formula": "BaSm2Ti4O12", "space_group": "Pm", "property": "relaxed structure and ground state", "method": {"name": "r²SCAN+rVV10", "program": "our DFT code", "in_general": "The crystal is relaxed with density functional theory in our DFT code, a plane-wave PAW code, using r²SCAN+rVV10, with spin. That is r²SCAN, a meta-GGA functional, with the nonlocal rVV10 term for dispersion forces. DFT starts from a learned potential's guess (PET-MAD or PET-OMat) where that lies near the starting structure, and from the starting structure too where the guess goes far. A few collinear magnetic orders are tried wherever a moment survives, and the relaxation keeps the starting symmetry unless such an order lowers it. All this is at 0 K, for perfectly ordered crystals, without zero-point energy, spin–orbit coupling or a Hubbard U.", "caveats": ["Sm's empty 4f level may really lie below the conduction band, and narrow the gap.", "Holding 4f in the core leaves false steps in formation energy. Beyond La's own error against measurement, our sesquioxides in plain r²SCAN are bound too weakly by 0.4 eV for each Pr, 0.25 for Nd and 0.1 for Sm, and too strongly by up to 0.1 for Tb to Er and 0.2 for Tm.", "The steps are smaller in alloys. The energy above competing phases mostly cancels these steps. A frozen 4f shell overstates the lanthanides' contraction. In our r²SCAN tests against measured cells, insulators' volumes were typically 2% too large with Pr or Nd and 1 to 2% too small with Dy to Tm, against 0.5% too large with Y, La or Lu.", "The real crystal is orthorhombic, with some Ba and some vacancies on the Sm sites at random. This is an ordered model of it.", "Our PAW files hold the 4f electrons of Sm in the core, as those of a trivalent ion, so its 4f moments and levels are left out unless a method treats that shell by name."]}, "notes": ["Sm is calculated as trivalent, with its 4f electrons held in the core, so their moment and levels are left out. Its PAW file is pslibrary's, regenerated by Quantum ESPRESSO 7.5's atomic code with an added f projector that was set by agreement with VASP.", "Holding 4f in the core leaves false steps in formation energy. Beyond La's own error against measurement, our sesquioxides in plain r²SCAN are bound too weakly by 0.4 eV for each Pr, 0.25 for Nd and 0.1 for Sm, and too strongly by up to 0.1 for Tb to Er and 0.2 for Tm. Gd's and Lu's, with 4f in the valence, are 0.15 and 0.2 too weak on that scale. The steps are smaller in alloys. The energy above competing phases mostly cancels these steps. A frozen 4f shell overstates the lanthanides' contraction. In our r²SCAN tests against measured cells, insulators' volumes were typically 2% too large with Pr or Nd and 1 to 2% too small with Dy to Tm, against 0.5% too large with Y, La or Lu. Sm's empty 4f level may really lie below the conduction band, and narrow the gap."], "values": {"volume_Å3_per_atom": 12.08, "density_g_per_cm3": 5.94, "band_gap_eV": 2.67, "least_direct_gap_eV": 2.67, "magnetic_order_without_4f_moments": "none"}, "structure": {"cell": {"a": 12.158, "b": 7.601, "c": 22.355, "beta": 90.37}, "sites": [["Ba", "1a", 0.0013, 0, -0.0019], ["Ba", "1a", 0.1051, 0, 0.2673], ["Ba", "1a", 0.2982, 0, 0.6429], ["Ba", "1a", 0.6164, 0, 0.1516], ["Ba", "1a", 0.8012, 0, 0.7586], ["Ba", "1b", 0.1163, 0.5, 0.2542], ["Ba", "1b", 0.302, 0.5, 0.6324], ["Ba", "1b", 0.6011, 0.5, 0.1364], ["Ba", "1b", 0.7974, 0.5, 0.7484], ["Sm", "1a", 0.1151, 0, 0.8242], ["Sm", "1a", 0.2024, 0, 0.4534], ["Sm", "1a", 0.3014, 0, 0.0726], ["Sm", "1a", 0.4012, 0, 0.905], ["Sm", "1a", 0.5123, 0, 0.4043], ["Sm", "1a", 0.6009, 0, 0.5695], ["Sm", "1a", 0.7092, 0, 0.9557], ["Sm", "1a", 0.7877, 0, 0.3224], ["Sm", "1a", 0.8999, 0, 0.4982], ["Sm", "1b", 0.0114, 0.5, 0.9943], ["Sm", "1b", 0.1012, 0.5, 0.8252], ["Sm", "1b", 0.2095, 0.5, 0.4406], ["Sm", "1b", 0.2891, 0.5, 0.0751], ["Sm", "1b", 0.4074, 0.5, 0.8947], ["Sm", "1b", 0.612, 0.5, 0.5718], ["Sm", "1b", 0.7068, 0.5, 0.9422], ["Sm", "1b", 0.7968, 0.5, 0.3254], ["Sm", "1b", 0.8971, 0.5, 0.4895], ["Ti", "2c", 0.0019, 0.2495, 0.3841], ["Ti", "2c", 0.0414, 0.2495, 0.708], ["Ti", "2c", 0.0851, 0.251, 0.1164], ["Ti", "2c", 0.1031, 0.2548, 0.5539], ["Ti", "2c", 0.2061, 0.2496, 0.9456], ["Ti", "2c", 0.3091, 0.249, 0.3425], ["Ti", "2c", 0.3189, 0.2461, 0.7829], ["Ti", "2c", 0.3629, 0.2486, 0.1894], ["Ti", "2c", 0.4037, 0.2558, 0.5108], ["Ti", "2c", 0.5054, 0.2518, 0.0122], ["Ti", "2c", 0.5417, 0.2495, 0.6862], ["Ti", "2c", 0.5817, 0.254, 0.2873], ["Ti", "2c", 0.6038, 0.2437, 0.8403], ["Ti", "2c", 0.6942, 0.2604, 0.4483], ["Ti", "2c", 0.8039, 0.2558, 0.0589], ["Ti", "2c", 0.8189, 0.2539, 0.6103], ["Ti", "2c", 0.8634, 0.2524, 0.2122], ["Ti", "2c", 0.9026, 0.2501, 0.8808], ["O", "1a", 0.0301, 0, 0.3994], ["O", "1a", 0.0417, 0, 0.7272], ["O", "1a", 0.1025, 0, 0.0976], ["O", "1a", 0.0763, 0, 0.5388], ["O", "1a", 0.2295, 0, 0.969], ["O", "1a", 0.2689, 0, 0.3501], ["O", "1a", 0.2951, 0, 0.7709], ["O", "1a", 0.3897, 0, 0.1684], ["O", "1a", 0.4364, 0, 0.5016], ["O", "1a", 0.4627, 0, 1.0063], ["O", "1a", 0.5173, 0, 0.6726], ["O", "1a", 0.6131, 0, 0.2741], ["O", "1a", 0.6392, 0, 0.8439], ["O", "1a", 0.6827, 0, 0.4707], ["O", "1a", 0.8149, 0, 0.0519], ["O", "1a", 0.8036, 0, 0.5878], ["O", "1a", 0.8579, 0, 0.2225], ["O", "1a", 0.8729, 0, 0.8878], ["O", "1b", 0.0201, 0.5, 0.7225], ["O", "1b", 0.113, 0.5, 0.1231], ["O", "1b", 0.134, 0.5, 0.5527], ["O", "1b", 0.191, 0.5, 0.9233], ["O", "1b", 0.3138, 0.5, 0.3471], ["O", "1b", 0.3053, 0.5, 0.807], ["O", "1b", 0.3587, 0.5, 0.174], ["O", "1b", 0.3659, 0.5, 0.5103], ["O", "1b", 0.5355, 0.5, -0.0042], ["O", "1b", 0.5435, 0.5, 0.6696], ["O", "1b", 0.5998, 0.5, 0.3029], ["O", "1b", 0.5811, 0.5, 0.8558], ["O", "1b", 0.7303, 0.5, 0.4267], ["O", "1b", 0.7684, 0.5, 0.0478], ["O", "1b", 0.7927, 0.5, 0.6232], ["O", "1b", 0.8922, 0.5, 0.2295], ["O", "1b", 0.9385, 0.5, 0.8948], ["O", "1b", 0.9606, 0.5, 0.389], ["O", "2c", 0.0203, 0.2304, 0.1887], ["O", "2c", 0.0558, 0.2176, 0.9145], ["O", "2c", 0.0745, 0.286, 0.4675], ["O", "2c", 0.1242, 0.2442, 0.6411], ["O", "2c", 0.1436, 0.2933, 0.3555], ["O", "2c", 0.1572, 0.3034, 0.0242], ["O", "2c", 0.1621, 0.2688, 0.7653], ["O", "2c", 0.2437, 0.2345, 0.1314], ["O", "2c", 0.253, 0.187, 0.8674], ["O", "2c", 0.2549, 0.1976, 0.5404], ["O", "2c", 0.2785, 0.2401, 0.2549], ["O", "2c", 0.324, 0.2344, 0.43], ["O", "2c", 0.3615, 0.2892, 0.9658], ["O", "2c", 0.3873, 0.2738, 0.7106], ["O", "2c", 0.437, 0.2778, 0.0839], ["O", "2c", 0.4477, 0.2244, 0.8335], ["O", "2c", 0.4562, 0.2011, 0.3318], ["O", "2c", 0.4652, 0.2576, 0.5873], ["O", "2c", 0.5161, 0.2702, 0.2116], ["O", "2c", 0.5477, 0.2873, 0.4744], ["O", "2c", 0.5779, 0.2152, 0.9281], ["O", "2c", 0.625, 0.2523, 0.7546], ["O", "2c", 0.647, 0.2044, 0.0414], ["O", "2c", 0.6591, 0.1935, 0.3693], ["O", "2c", 0.6629, 0.2283, 0.6323], ["O", "2c", 0.7407, 0.2696, 0.2635], ["O", "2c", 0.7455, 0.3099, 0.5278], ["O", "2c", 0.757, 0.3048, 0.8558], ["O", "2c", 0.7803, 0.2637, 0.1433], ["O", "2c", 0.8323, 0.2643, 0.9681], ["O", "2c", 0.8576, 0.2136, 0.4289], ["O", "2c", 0.8882, 0.2276, 0.6835], ["O", "2c", 0.9339, 0.225, 0.3105], ["O", "2c", 0.9443, 0.2766, 0.5611], ["O", "2c", 0.9585, 0.2908, 0.0666], ["O", "2c", 0.9601, 0.2473, 0.8057]], "relaxed_in": "r²SCAN+rVV10", "starting_structure": "a guess, made by putting Sm into the structure of BaNd2Ti4O12 from the Crystallography Open Database", "before_relaxation": {"space_group": "Pm", "cell": {"a": 12.166, "b": 7.673, "c": 22.281, "beta": 90}, "sites": [["Ba", "1a", 0, 0, 0], ["Ba", "1a", 0.108, 0, 0.2588], ["Ba", "1a", 0.291, 0, 0.6445], ["Ba", "1a", 0.615, 0, 0.1445], ["Ba", "1a", 0.798, 0, 0.7588], ["Ba", "1b", 0.115, 0.5, 0.2521], ["Ba", "1b", 0.298, 0.5, 0.6378], ["Ba", "1b", 0.608, 0.5, 0.1378], ["Ba", "1b", 0.791, 0.5, 0.7521], ["Sm", "1a", 0.11, 0, 0.8262], ["Sm", "1a", 0.201, 0, 0.4522], ["Sm", "1a", 0.297, 0, 0.0684], ["Sm", "1a", 0.402, 0, 0.901], ["Sm", "1a", 0.504, 0, 0.401], ["Sm", "1a", 0.609, 0, 0.5684], ["Sm", "1a", 0.705, 0, 0.9522], ["Sm", "1a", 0.796, 0, 0.3262], ["Sm", "1a", 0.906, 0, 0.5], ["Sm", "1b", 0.004, 0.5, 0.9956], ["Sm", "1b", 0.109, 0.5, 0.8282], ["Sm", "1b", 0.205, 0.5, 0.4444], ["Sm", "1b", 0.296, 0.5, 0.0704], ["Sm", "1b", 0.406, 0.5, 0.8966], ["Sm", "1b", 0.61, 0.5, 0.5704], ["Sm", "1b", 0.701, 0.5, 0.9444], ["Sm", "1b", 0.797, 0.5, 0.3282], ["Sm", "1b", 0.902, 0.5, 0.4956], ["Ti", "2c", 0.004, 0.265, 0.3826], ["Ti", "2c", 0.0379, 0.252, 0.7091], ["Ti", "2c", 0.088, 0.263, 0.1119], ["Ti", "2c", 0.103, 0.259, 0.5574], ["Ti", "2c", 0.203, 0.25, 0.9483], ["Ti", "2c", 0.303, 0.241, 0.3392], ["Ti", "2c", 0.318, 0.237, 0.7847], ["Ti", "2c", 0.3681, 0.248, 0.1875], ["Ti", "2c", 0.402, 0.235, 0.514], ["Ti", "2c", 0.504, 0.235, 0.014], ["Ti", "2c", 0.5379, 0.248, 0.6875], ["Ti", "2c", 0.588, 0.237, 0.2847], ["Ti", "2c", 0.603, 0.241, 0.8392], ["Ti", "2c", 0.703, 0.25, 0.4483], ["Ti", "2c", 0.803, 0.259, 0.0574], ["Ti", "2c", 0.818, 0.263, 0.6119], ["Ti", "2c", 0.8681, 0.252, 0.2091], ["Ti", "2c", 0.902, 0.265, 0.8826], ["O", "1a", 0.03, 0, 0.3713], ["O", "1a", 0.047, 0, 0.7303], ["O", "1a", 0.079, 0, 0.1013], ["O", "1a", 0.104, 0, 0.5483], ["O", "1a", 0.225, 0, 0.9703], ["O", "1a", 0.272, 0, 0.3413], ["O", "1a", 0.287, 0, 0.7773], ["O", "1a", 0.402, 0, 0.1603], ["O", "1a", 0.421, 0, 0.4913], ["O", "1a", 0.485, 0, 0.9913], ["O", "1a", 0.504, 0, 0.6603], ["O", "1a", 0.619, 0, 0.2773], ["O", "1a", 0.634, 0, 0.8413], ["O", "1a", 0.681, 0, 0.4703], ["O", "1a", 0.802, 0, 0.0483], ["O", "1a", 0.827, 0, 0.6013], ["O", "1a", 0.859, 0, 0.2303], ["O", "1a", 0.876, 0, 0.8713], ["O", "1b", 0.004, 0.5, 0.7363], ["O", "1b", 0.119, 0.5, 0.1193], ["O", "1b", 0.134, 0.5, 0.5553], ["O", "1b", 0.181, 0.5, 0.9263], ["O", "1b", 0.302, 0.5, 0.3483], ["O", "1b", 0.327, 0.5, 0.7953], ["O", "1b", 0.359, 0.5, 0.1663], ["O", "1b", 0.376, 0.5, 0.5253], ["O", "1b", 0.53, 0.5, 0.0253], ["O", "1b", 0.547, 0.5, 0.6663], ["O", "1b", 0.579, 0.5, 0.2953], ["O", "1b", 0.604, 0.5, 0.8483], ["O", "1b", 0.725, 0.5, 0.4263], ["O", "1b", 0.772, 0.5, 0.0553], ["O", "1b", 0.787, 0.5, 0.6193], ["O", "1b", 0.902, 0.5, 0.2363], ["O", "1b", 0.921, 0.5, 0.9053], ["O", "1b", 0.985, 0.5, 0.4053], ["O", "2c", 0.032, 0.237, 0.1903], ["O", "2c", 0.055, 0.214, 0.9223], ["O", "2c", 0.072, 0.252, 0.4703], ["O", "2c", 0.119, 0.214, 0.6493], ["O", "2c", 0.145, 0.28, 0.3553], ["O", "2c", 0.146, 0.32, 0.0213], ["O", "2c", 0.163, 0.287, 0.7653], ["O", "2c", 0.243, 0.213, 0.1313], ["O", "2c", 0.26, 0.18, 0.8753], ["O", "2c", 0.261, 0.22, 0.5413], ["O", "2c", 0.287, 0.286, 0.2473], ["O", "2c", 0.334, 0.248, 0.4263], ["O", "2c", 0.351, 0.286, 0.9743], ["O", "2c", 0.374, 0.263, 0.7063], ["O", "2c", 0.439, 0.249, 0.0873], ["O", "2c", 0.452, 0.244, 0.8263], ["O", "2c", 0.454, 0.244, 0.3263], ["O", "2c", 0.467, 0.249, 0.5873], ["O", "2c", 0.532, 0.263, 0.2063], ["O", "2c", 0.555, 0.286, 0.4743], ["O", "2c", 0.572, 0.248, 0.9263], ["O", "2c", 0.619, 0.286, 0.7473], ["O", "2c", 0.645, 0.22, 0.0413], ["O", "2c", 0.646, 0.18, 0.3753], ["O", "2c", 0.663, 0.213, 0.6313], ["O", "2c", 0.743, 0.287, 0.2653], ["O", "2c", 0.76, 0.32, 0.5213], ["O", "2c", 0.761, 0.28, 0.8553], ["O", "2c", 0.787, 0.214, 0.1493], ["O", "2c", 0.834, 0.252, 0.9703], ["O", "2c", 0.851, 0.214, 0.4223], ["O", "2c", 0.874, 0.237, 0.6903], ["O", "2c", 0.939, 0.251, 0.3093], ["O", "2c", 0.952, 0.256, 0.5703], ["O", "2c", 0.954, 0.256, 0.0703], ["O", "2c", 0.967, 0.251, 0.8093]]}}, "notes_on_the_results": {"notes": ["Relaxed BaSm₂Ti₄O₁₂: space group Pm, 171 atoms in the primitive cell, 12.08 Å³ per atom, 5.94 g/cm³", "Neighbours: Ba1 has 12 O at 2.54 to 3.04 Å [distorted BaO₁₂ cuboctahedron]. Ba2 and Ba7 have 11 O at 2.66 to 3.16 Å [more O from 3.79 Å]. Ba3 and Ba9 have 10 O at 2.74 to 3.09 Å [more O from 3.54 Å]. Ba4 has 12 O (8 at 2.74 to 2.94 and 4 at 3.30 to 3.38 Å) [2 more O at 3.56 Å]. Ba5, Ba6 and Ba8 have 11 O at 2.64 to 3.30 Å [more O from 3.46 Å]. Sm1, Sm4, Sm15 and Sm18 have 10 O at 2.34 to 2.82 Å [more O from 3.20 Å]. Sm2, Sm7 and Sm12 have 9 O at 2.36 to 2.69 Å [more O from 3.03 Å]. Sm3, Sm11 and Sm17 have 10 O (8 at 2.33 to 2.70 and 2 at 2.99 to 3.09 Å) [more O from 3.15 Å]. Sm5 has 10 O at 2.33 to 2.96 Å [2 more O at 3.16 to 3.19 Å]. Sm6, Sm9 and Sm14 have 8 O at 2.29 to 2.74 Å [4 more O at 3.09 to 3.12 Å]. Sm8 and Sm13 have 10 O (8 at 2.36 to 2.50 and 2 at 3.00 to 3.06 Å) [more O from 3.40 Å]. Sm10 has 10 O (5 at 2.36 to 2.41 and 5 at 2.71 to 2.88 Å) [2 more O at 3.13 to 3.20 Å]. Sm16 has 10 O (9 at 2.41 to 2.69 and 1 at 3.02 Å) [2 more O at 3.24 Å]. Ti1, Ti4 to Ti7, Ti9, Ti10, Ti12 to Ti16 and Ti18 have 6 O at 1.82 to 2.14 Å [TiO₆ octahedron, uneven bonds, angles 77 to 105°]. Ti2, Ti3, Ti11 and Ti17 have 6 O (5 at 1.81 to 1.99 and 1 at 2.28 to 2.40 Å) [TiO₆ octahedron, uneven bonds, angles 73 to 108°]. Ti8 has 6 O (5 at 1.80 to 1.97 and 1 at 2.54 Å). O1 and O27 have 2 Ti at 1.96 Å (149 to 151° apart), 2 Sm (1 at 2.41 and 1 at 2.73 to 2.74 Å) and 1 Ba at 3.10 to 3.24 Å. O2, O6 to O8, O11, O12, O19, O20, O26, O32 to O34 and O71 have 2 Ti at 1.90 to 1.99 Å (145 to 158° apart), 1 Sm at 2.34 to 2.53 Å and 1 Ba at 2.71 to 3.01 Å. O3, O13, O15 and O21 have 2 Ti at 1.90 to 1.97 Å (152 to 168° apart), 1 Sm at 2.49 to 2.68 Å and 1 Ba at 2.54 to 2.75 Å. O4, O9, O10, O16, O24, O30, O31, O36, O43 to O45, O52, O61 to O63 and O70 have 2 Ti at 1.89 to 2.11 Å (Ti–O–Ti 140 to 157°) and 2 Sm at 2.29 to 2.58 Å. O5 has 2 Ti at 1.99 Å (145° apart), 2 Sm at 2.47 and 2.54 Å and 1 Ba at 2.85 Å. O14 and O22 have 2 Ti at 1.98 to 2.05 Å (149 to 150° apart) and 3 Sm at 2.43 to 2.71 Å. O17, O18 and O59 have 2 Ti at 1.87 to 1.98 Å (156 to 166° apart), 1 Sm at 2.40 to 2.59 Å and 2 Ba at 2.91 to 3.33 Å. O23, O25 and O28 have 2 Ti at 1.91 to 1.94 Å (158 to 173° apart), 1 Sm at 2.34 to 2.45 Å and 1 Ba at 3.05 to 3.17 Å. O29 and O53 have 2 Ti at 1.84 to 1.91 Å (145 to 155° apart) and 1 Sm at 2.33 to 2.44 Å. O35, O48 and O60 have 2 Ti at 1.88 to 2.11 Å (149 to 156° apart) and 3 Sm (2 at 2.38 to 2.53 and 1 at 2.96 to 3.04 Å). O37, O40, O47, O50, O55, O58, O65 and O68 have 2 Ti at 1.80 to 1.99 Å (129 to 139° apart) and 2 Ba at 2.64 to 2.92 Å. O38 has 2 Ti at 1.97 and 2.02 Å (166° apart), 1 Ba at 2.58 Å and 3 Sm (1 at 2.71, 1 at 2.84 and 1 at 2.99 Å). O39 and O57 have 2 Ti at 1.97 to 2.10 Å (159° apart) and 3 Sm (1 at 2.36 to 2.39 and 2 at 2.69 to 2.75 Å). O41 has 2 Ti at 1.87 and 2.06 Å (157° apart), 1 Sm at 2.59 Å and 2 Ba at 2.78 and 3.01 Å. O42 has 2 Ti at 1.90 and 2.28 Å, 3 Sm (1 at 2.41, 1 at 2.46 and 1 at 3.09 Å) and 1 Ba at 3.04 Å. O46 and O64 have 2 Ti at 1.90 to 1.98 Å (152 to 153° apart), 1 Sm at 2.51 to 2.54 Å and 2 Ba (1 at 2.79 to 2.87 and 1 at 3.13 to 3.22 Å). O49 and O67 have 2 Ti at 1.96 to 2.07 Å (155 to 156° apart) and 3 Sm (1 at 2.30 to 2.33, 1 at 2.61 to 2.63 and 1 at 3.00 to 3.06 Å). O51 and O69 have 2 Ti (1 at 1.82 to 1.85 and 1 at 2.36 to 2.54 Å), 2 Sm at 2.47 to 2.70 Å and 2 Ba (1 at 2.86 to 2.87 and 1 at 3.30 to 3.38 Å). O54 and O72 have 2 Ti (1 at 1.82 to 1.86 and 1 at 2.40 Å), 2 Sm at 2.59 to 2.69 Å and 2 Ba at 2.89 to 3.09 Å. O56 has 2 Ti at 1.89 and 1.95 Å (165° apart) and 2 Sm at 2.72 and 2.82 Å. O66 has 2 Ti at 2.06 and 2.14 Å (165° apart), 3 Sm (1 at 2.42, 1 at 2.52 and 1 at 2.88 Å) and 1 Ba at 2.95 Å. The shortest Sm–Ti distance is 3.12 Å, Ba–Ti 3.35 Å, Ti–Ti 3.43 Å, Ba–Sm 3.67 Å, Sm–Sm 3.79 Å and Ba–Ba 3.81 Å.", "DFT ends in this structure both from the starting structure and from a learned potential's guess.", "Formation energy: −3.585 eV per atom, from bcc Ba (space group Im-3m), rhombohedral Sm (space group R-3m), ω-Ti (space group P6/mmm, lower in r²SCAN+rVV10 than its usual form) and O₂ molecules.", "Magnetism: no moments survive from a start with parallel spins. Sm's 4f moment is left out, since its 4f electrons are held in the core.", "Band gap (r²SCAN+rVV10): 2.67 eV, direct, at Γ. The valence bands are as high at the zone-boundary point k = (0.5, 0, −0.5), to within 0.01 eV. Here k is in the reciprocal axes of the conventional cell."]}, "run_times": {"this_calculation": ["The learned potential PET-OMat, first guess at the structure, which DFT may not use (171 atoms): 76 s on 4 vCPUs (AMD EPYC).", "Our DFT code, r²SCAN+rVV10 single point, 3 runs (171 atoms): from 3.4 min to 5.5 min (both of those: 6 k-points, spin-polarised) on 16 vCPUs (Intel Xeon), summing to 13 min.", "Our DFT code, r²SCAN+rVV10 relaxation, 3 runs (171 atoms, 11 steps): from 5.0 min (6 k-points) to 25 min (8 k-points, spin-polarised) on 16 vCPUs, summing to 37 min.", "Our DFT code, r²SCAN+rVV10 single point with band energies, 2 runs (171 atoms, 6 k-points): 8.6 min (bands at 43 k-points) and 13 min (bands at 32 k-points) on 16 vCPUs (Intel Xeon).", "Together these used 19 vCPU-hours."]}}